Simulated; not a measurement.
{"formula": "CaTiSi2O7", "space_group": "C2", "property": "Pockels effect", "method": {"name": "r²SCAN perturbation theory for χ⁽²⁾, the Raman tensors, the Born charges and the vibrations at Γ, in a clamped cell at 0 K and at low optical frequency", "program": "The DFT code, with our own scripts for combining those by Veithen, Gonze and Ghosez's formula", "known_error": "In our tests on ten bulk crystals with gaps over 1.5 eV in r²SCAN, a main entry was typically 16% from the measured one and 0.6 to 1.3 times it, but three or four times off against films of AlN and GaN, and other entries were rougher."}, "notes": ["r is in Voigt's notation, with x along a, y along b and z normal to both. Symmetry gives the entries that aren't listed, and all change sign in the inverted crystal.", "Each largest value is over all polarisations of the light and directions of the field. The field's sense, which isn't given, is the one that makes r positive, and its parts' signs follow that.", "A field E changes the refractive index n by −n³rE/2.", "The electrons' and the ions' parts are given for the six largest entries only.", "The remaining notes are on the crystal's structure and ground state.", "In a wide-gap oxide of Ti, V, Nb, Ta, Mo or W, the gap in r²SCAN is typically 0 to 15% below the measured edge of absorption, by our tests."], "structure": {"cell": {"a": 6.72, "b": 8.293, "c": 4.595, "beta": 100.71}, "sites": [["Ca", "2a", 0, 0, 0], ["Ti", "2a", 0, 0.602, 0], ["Si", "4c", 0.2143, 0.2764, 0.4229], ["O", "2b", 0, 0.2046, 0.5], ["O", "4c", 0.1246, 0.7859, 0.2725], ["O", "4c", 0.1714, 0.4449, 0.2384], ["O", "4c", 0.2207, 0.6378, 0.7932]], "relaxed_in": "r²SCAN", "starting_structure": "a calculated one from the Alexandria database"}, "values": {"largest_r_pm_per_V": 8.24, "largest_n3r_pm_per_V": 56.0, "largest_n3r_over_the_permittivity_along_the_field_pm_per_V": 3.15, "of_the_largest_r": {"light_polarised": "at θ = 45° from z and φ = 108° from x", "field": "at θ = 59° from z and φ = 158° from x", "electrons_part_pm_per_V": 1.62, "ions_part_pm_per_V": 6.62, "clamped_permittivity_along_the_field": 22.8, "vibrations_that_give_most": [{"frequency_cm-1": 67, "part_pm_per_V": 3.79, "kinetic_energy": "78% on Ca and 14% on O"}, {"frequency_cm-1": 327, "part_pm_per_V": 1.44, "kinetic_energy": "48% on O, 38% on Ti and 12% on Si"}]}, "of_the_largest_n3r_over_the_permittivity": {"light_polarised": "at θ = 40° from z and φ = 135° from x", "field": "at θ = 68° from z and φ = 105° from x", "refractive_index": 1.886, "r_pm_per_V": 6.2, "electrons_part_pm_per_V": 1.63, "ions_part_pm_per_V": 4.56, "clamped_permittivity_along_the_field": 13.2, "vibrations_that_give_most": [{"frequency_cm-1": 344, "part_pm_per_V": 1.29, "kinetic_energy": "61% on O, 24% on Ti and 11% on Ca"}, {"frequency_cm-1": 67, "part_pm_per_V": 1.07, "kinetic_energy": "78% on Ca and 14% on O"}]}, "r_pm_per_V": {"r41": 6.65, "r43": -3.78, "r32": -3.75, "r52": 2.26, "r63": 2.11, "r12": -1.94, "r61": -0.85, "r22": 0.09}, "electrons_parts_pm_per_V": {"r41": 1.18, "r43": -0.71, "r32": -0.75, "r52": 1.18, "r63": 1.14, "r12": -0.38}, "ions_parts_pm_per_V": {"r41": 5.47, "r43": -3.07, "r32": -3.0, "r52": 1.07, "r63": 0.97, "r12": -1.55}, "refractive_indices_for_light_polarised": {"at θ = 21° from z and φ = 180° from x": 1.879, "along b": 1.913, "at θ = 69° from z and φ = 0° from x": 1.925}}, "ground_state": {"method": "r²SCAN", "program": "dft", "energy_above_hull_meV_per_atom": 29, "magnetic_order": "none"}, "notes_on_the_results": {"notes": ["The electrons' response keeps r²SCAN's own gap, which is about 3.5 eV on its k-mesh, though a mesh can miss the band edges. The cell is clamped, as above its acoustic resonances, so the part that a piezoelectric strain adds is left out.", "The product n³r is largest for about the same light and field as r."]}, "run_times": {"this_property": ["r²SCAN DFPT Raman tensors and χ⁽²⁾ with their ground state (11 atoms, 36 k-points, 80-point k-mesh for the density and further k-points of its own for the field's response): 55 s on 16 vCPUs (Intel Xeon).", "r²SCAN DFPT Γ-point phonons, permittivity and Born charges with their ground state (11 atoms, 75 k-points, further k-points of its own for the field's response): 16 s on 16 vCPUs (AMD EPYC).", "Together these used 19 vCPU-minutes."]}}